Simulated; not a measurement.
{"formula": "SnGeTe2", "space_group": "Pnma", "property": "point defect", "of": {"defect": "Ge vacancy"}, "method": {"name": "r²SCAN+rVV10 supercell at one k-point, searched from several starting structures in PBEsol, corrected for its size, and set against HSE06's band edges", "program": "VASP 6.6.1, with our DFT code for the band edges and the permittivity, and pydefect 0.10.1 for the correction"}, "notes": ["Charges from +2 to −2 were calculated, in a supercell of 64 atoms whose images lie 10.5 Å apart. There, at one mean-value k-point, away from Γ, VASP relaxed 13 defect structures with PBEsol, and then, with r²SCAN+rVV10, the best at each charge that the defect held. A relaxation stops, often at its first step in the second functional, once it is predicted to gain under 4 meV more in the first or 8 meV in the second, and that gain is counted. One that runs out of steps may have up to 50 meV left. The size correction (after Kumagai and Oba) uses a static permittivity taken as 14 to 32 by axis. In our DFT code's perturbation theory with r²SCAN a polar vibration is too near zero in frequency to fix the permittivity, and that vibration is taken as real and very soft."], "caution": "Some of these results are doubtful; see the notes after them.", "values": {"host_band_gap_eV": 0.59, "stable_charges": [0, -1, -2], "transition_levels": [{"charges": "0/-1", "above_valence_band_eV": 0.01, "below_conduction_band_eV": 0.58, "kind": "shallow acceptor"}, {"charges": "-1/-2", "above_valence_band_eV": 0.05, "below_conduction_band_eV": 0.55, "kind": "shallow acceptor"}], "formation_energy_with_fermi_level_at_valence_band_top_eV": {"0": 0.21, "-1": 0.22, "-2": 0.27}, "formation_energy_with_fermi_level_in_mid_gap_eV": -0.32, "growth_for_these_energies": {"favours_the_defect": "most", "chemical_potentials_from_elements_at_0_K_eV": {"Ge": -0.04}, "in_equilibrium_with": ["the phases into which the crystal would decompose, in its place", "solid GeTe from Alexandria", "solid SnTe from the Materials Project", "solid SnGeTe₃ from Alexandria"]}, "opposite_growth": {"chemical_potentials_from_elements_at_0_K_eV": {"Ge": 0.0}, "in_equilibrium_with": ["the phases into which the crystal would decompose, in its place", "elemental Ge"], "adds_to_formation_energy_eV": 0.04}}, "structure": {"cell": {"a": 6.444, "b": 4.175, "c": 19.996}, "sites": [["Sn", "4c", 0.156, 0.25, 0.057], ["Ge", "4c", 0.3279, 0.25, 0.8365], ["Te", "4c", 0.1172, 0.25, 0.4266], ["Te", "4c", 0.3943, 0.25, 0.6592]], "relaxed_in": "r²SCAN+rVV10", "starting_structure": "a calculated one from the Alexandria database"}, "ground_state": {"method": "r²SCAN+rVV10", "program": "our DFT code", "energy_above_hull_meV_per_atom": 109, "magnetic_order": "none"}, "notes_on_the_results": {"notes": ["Aligned by the mean electrostatic potential, HSE06's valence-band top lies 0.10 eV below r²SCAN+rVV10's, and its conduction-band bottom 0.21 eV above r²SCAN+rVV10's, whose gap is 0.29 eV with the supercell's settings. These values leave out spin–orbit coupling, which narrows the ground state's gap by 0.08 eV. Unless it is said below, a deep level stays put while those edges move, so its depth changes by that edge's shift.", "The level (0/−1) is shallow: no deeper state of its hole was found by a search that began in PBEsol, and a hydrogen-like model with a calculated band mass of 0.42 free-electron masses binds it by roughly 0.012 eV. The level (−1/−2) is shallow: no deeper state of its hole was found by a search that began in PBEsol, and a hydrogen-like model with a calculated band mass of 0.42 free-electron masses binds it by roughly 0.048 eV.", "At a charge of −2, its 3 nearest Te (at first 2.78 Å away) move by up to 0.2 Å outwards.", "These energies put the crystal 109 meV per atom above its competing phases of other formulas, so it is taken as level with them, which narrows the chemical potentials' range or fixes them.", "At a charge of +2 at least one starting structure didn't settle, or rearranged the whole cell, and is left out. At a charge of 0 or above, the vacancy's holes can bond the anions around it in many ways. So further starting structures brought those anions together, or moved one towards the empty site. The most promising new structures, if any, were also relaxed in r²SCAN+rVV10, and count where it finds them clearly lower. A still lower one isn't ruled out.", "With the Fermi level at the valence-band top, the formation energy is 1.16 eV at a charge of +2. By these runs that charge is never stable, and in a larger cell the defect may not keep it.", "With the Fermi level less than 0.46 eV below the conduction-band bottom its energy is below zero, so it would form until it had pushed the Fermi level back. No growth is in equilibrium with so unstable a crystal. Its own atoms' chemical potentials are on average 0.11 eV higher than those that are used, and one element's may be many times that, which would shift the formation energies, but not the levels.", "The remaining notes are on the crystal's structure and ground state.", "Another structure of this formula, one from Alexandria in space group R-3m, lies 73 meV per atom below the crystal.", "In r²SCAN+rVV10, a gap as narrow as this crystal's is often half the real one, or less."], "on_the_method": {"known_error": "This sort of defect wasn't checked systematically, but donors' levels deeper than 0.1 eV were 0.4 eV from measured ones on average, and anion vacancies' 0.6 eV; formation energies were 0.5 eV off for Schottky and Frenkel pairs, nearly all in halides, and a like calculation of neutral oxygen vacancies was 0.8 eV off."}}, "run_times": {"this_property": ["Our DFT code, r²SCAN single point, 2 runs (16 atoms): 15 s (18 k-points) and 26 s (80 k-points) on 4 vCPUs (AMD EPYC).", "Our DFT code, r²SCAN single point with band energies, 5 runs (16 atoms, 48 k-points): from 13 s (bands at 30 k-points) to 24 s (bands at 44 k-points) on 16 vCPUs (AMD EPYC), summing to 86 s.", "Our DFT code, HSE06 single point with band energies (16 atoms, 30 k-points, bands at 4 k-points): 3.4 min on 32 vCPUs (AMD EPYC).", "Our DFT code, r²SCAN single point with band energies (16 atoms, 50 k-points, bands at 4 k-points): 23 s on 4 vCPUs (AMD EPYC).", "Our DFT code, r²SCAN DFPT Γ-point phonons, permittivity and Born charges with their ground state (16 atoms, 80 k-points, 198-point k-mesh for the density and further k-points of its own for the field's response): 4.2 min on 16 vCPUs (AMD EPYC).", "Our DFT code, r²SCAN DFPT Γ-point phonons with their ground state (16 atoms, 280 k-points): 5.8 min on 16 vCPUs (AMD EPYC).", "pydefect, finite-size charge corrections, 8 runs: 2 to 3 s each on 4 vCPUs (AMD EPYC), summing to 17 s.", "Its runs, timed or not, include those on the perfect crystal, and any on an element, but not those behind its hull of competing phases."]}}